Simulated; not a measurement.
{"formula": "Ti3Cu4Si4", "space_group": "Immm", "property": "plasma frequency and Fermi velocity", "method": {"name": "r²SCAN", "program": "The DFT code and BoltzTraP2 26.3.1", "known_error": "In our tests on 28 metals, its plasma frequencies missed the measured ones by 13% in the median and were mostly too high, most of all in the magnets Fe and FeSn, at 1.7 and 2.6 times the measured."}, "notes": ["BoltzTraP2 interpolated the bands from 591 irreducible k-points. The sums over the Fermi surface are at 300 K, without spin–orbit coupling. The plasma frequency is Drude's, unscreened. All electrons are taken to have one mean free path λ, which isn't calculated. Correlations that make electrons heavier are left out.", "These are the figures of the magnetic order that is given, and can change much with that order."], "caution": "The crystal's structure or ground state is in some doubt; see the notes after the results.", "values": {"plasma_frequency_eV": 2.68, "rms_fermi_velocity_1e5_m_per_s": 3.0, "resistivity_times_mean_free_path_1e-16_ohm_m2": 22.8, "lowest_plasma_frequency_eV": 2.36, "highest_plasma_frequency_eV": 3.13, "resistivity_times_mean_free_path_along_best_axis_1e-16_ohm_m2": 16.9, "resistivity_times_mean_free_path_along_worst_axis_1e-16_ohm_m2": 28.5, "spin_polarisation_of_current_percent": -11}, "structure": {"cell": {"a": 3.765, "b": 6.336, "c": 12.487}, "sites": [["Ti", "2a", 0, 0, 0], ["Ti", "4j", 0.5, 0, 0.3813], ["Cu", "8l", 0, 0.3044, 0.3269], ["Si", "4h", 0, 0.1915, 0.5], ["Si", "4i", 0, 0, 0.2174]], "relaxed_in": "r²SCAN", "starting_structure": "a calculated one from the Alexandria database"}, "ground_state": {"method": "r²SCAN", "program": "dft", "energy_above_hull_meV_per_atom": 21, "magnetic_order": "ferromagnetic"}, "notes_on_the_results": {"notes": ["The plasma frequency is 3.13 eV along b, 2.48 along a and 2.36 along c, with a root mean square of 2.68.", "The resistivity times λ is 16.9 × 10⁻¹⁶ Ω m² along b, 26.9 along c and 28.5 along a, with a harmonic mean of 22.8.", "The mean plasma frequency is 1.78 eV for the majority spin and 2.00 eV for the minority spin, which add in squares. In these sums the two spins have 0.20 and 0.21 states per eV and atom, with root-mean-square velocities of 2.89 and 3.11 × 10⁵ m/s. With one relaxation time, the current's spin polarisation is 11%, in favour of the minority spin.", "The remaining notes are on the crystal's structure and ground state.", "DFT often gives a metal weak moments that the real one lacks, so this one's may not be real."]}, "run_times": {"this_property": ["r²SCAN single point with band energies, 5 runs (11 atoms, 648 k-points, spin-polarised): from 20 s (bands at 93 k-points) to 34 s (bands at 591 k-points) on 16 vCPUs (AMD EPYC), summing to 2.5 min.", "BoltzTraP2, band interpolation and Boltzmann transport, 3 runs (11 atoms, 11 bands): from 8 s (93 irreducible k-points) to 9 s (249 irreducible k-points) on 4 vCPUs (AMD EPYC), summing to 25 s.", "Together these used 42 vCPU-minutes."]}}